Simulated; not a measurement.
{"formula": "YScZr", "space_group": "C2/m", "property": "plasma frequency and Fermi velocity", "method": {"name": "r²SCAN", "program": "The DFT code and BoltzTraP2 26.3.1", "known_error": "In our tests on 28 metals, its plasma frequencies missed the measured ones by 13% in the median and were mostly too high, most of all in the magnets Fe and FeSn, at 1.7 and 2.6 times the measured."}, "notes": ["BoltzTraP2 interpolated the bands from 392 irreducible k-points. The sums over the Fermi surface are at 300 K, without spin–orbit coupling. The plasma frequency is Drude's, unscreened. All electrons are taken to have one mean free path λ, which isn't calculated. Correlations that make electrons heavier are left out.", "These are the figures of the magnetic order that is given, and can change much with that order."], "caution": "The crystal's structure or ground state is in some doubt; see the notes after the results.", "structure": {"cell": {"a": 11.001, "b": 3.338, "c": 9.643, "beta": 115.05}, "sites": [["Y", "4i", 0.1686, 0, 0.0976], ["Sc", "4i", 0.497, 0, 0.7229], ["Zr", "4i", 0.1688, 0, 0.5745]], "relaxed_in": "r²SCAN", "starting_structure": "a calculated one from the Alexandria database"}, "values": {"plasma_frequency_eV": 2.36, "rms_fermi_velocity_1e5_m_per_s": 2.28, "resistivity_times_mean_free_path_1e-16_ohm_m2": 21.5, "lowest_plasma_frequency_eV": 1.8, "highest_plasma_frequency_eV": 3.07, "resistivity_times_mean_free_path_along_best_axis_1e-16_ohm_m2": 13.8, "resistivity_times_mean_free_path_along_worst_axis_1e-16_ohm_m2": 33.0}, "ground_state": {"method": "r²SCAN", "program": "dft", "energy_above_hull_meV_per_atom": 107, "magnetic_order": "antiferromagnetic"}, "notes_on_the_results": {"notes": ["The plasma frequency is 3.07 eV along b, 2.02 at 18° from c and 1.80 at 18° from the normal to the bc plane, with a root mean square of 2.36. On their own k-mesh, these sums have 1.10 states per eV and atom at the Fermi level.", "The resistivity times λ is 13.8 × 10⁻¹⁶ Ω m² along b, 27.5 at 19° from c and 33.0 at 19° from the normal to the bc plane, with a harmonic mean of 21.5.", "The remaining notes are on the crystal's structure and ground state.", "Only some starts reach its moments, and DFT often gives such a metal moments that the real one lacks, so this one's may not be real."]}, "run_times": {"this_property": ["r²SCAN single point with band energies, 3 runs (6 atoms, 625 k-points, spin-polarised): from 52 s (bands at 148 k-points) to 58 s (bands at 320 k-points) on 16 vCPUs (AMD EPYC), summing to 2.7 min.", "BoltzTraP2, band interpolation and Boltzmann transport, 2 runs (6 atoms, 14 bands): 5 s (148 irreducible k-points) and 6 s (392 irreducible k-points) on 4 vCPUs (AMD EPYC).", "Together these used 44 vCPU-minutes."]}}